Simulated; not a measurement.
{"material": "amorphous SiO₂/largely crystalline HfO₂ with an oxide layer of 50% Lu and 50% Ti", "family": "dipole layers between amorphous silica and largely crystalline hafnia", "design": {"dopant": "Lu", "codopant": "Ti", "share": 50}, "added_cations_1e14_per_cm2": {"Lu": 3.63, "Ti": 3.63}, "method": "Learned potentials made this structure. NEP89 quenched the two films, and PET-MAD relaxed them, and then, with every mass set to 25 u, melted the middle of the stack at 5000 K, held it at 3200 K for 4.5 ps, cooled it to 1400 K in 9 ps and then to 100 K, and relaxed it. r²SCAN at 500 eV (PAW, Γ point, dipole correction) then relaxed it for up to 12 steps, towards 0.12 eV/Å. Atoms tagged 0 stayed where the potentials put them, and those tagged 2 moved as one body. The undoped stacks' and crystalline oxides' values were calculated beforehand in the DFT code, with the same PAW files. A threshold shift is the vacuum step of a blank, which is the same stack with a layer of HfO₂, less this stack's.", "check_against_measurements": "This method missed its check: for six elements, differences between mean shifts were 0.32 V off, where 0.25 was allowed and predicting no change gives 0.44. That supports a large change's direction, and not its size. The other quantities are unchecked. No measured shift was compared for Lu. Measured with Ti alone, in other stacks: about +0.25 V for 1 nm of its oxide (Maeng et al., Applied Physics Letters 96, 082905, 2010).", "limits": "There is no silicon channel, gate metal or fixed charge, and the layer was put at the interface by hand. The potentials have no explicit long-range electrostatics. PET-MAD's energies favour large dipoles more than r²SCAN's do, so it probably exaggerates differences between layers. The slab's free faces can set its gap. The melt's height is fixed by an assumed volume for each oxide, which the added thickness mostly repeats.", "note": "This is one small glass. Its step scatters from glass to glass by 0.6 to 1.2 V, depending on the layer, so only the mean of many is a prediction. A state's shares are as the DFT code divides it among the atoms, and another division would give other shares.", "zero_of_the_shifts": "The blank only adds HfO₂ to HfO₂, which should shift nothing, yet its vacuum step lies 0.26 ± 0.05 V from that of the stack with no layer, for an unknown cause. So the zero of these shifts is unsure by about that much, and those from the blank were mostly more negative than the measured ones. This layer's mean shift is negative from the blank and positive from the stack with no layer, so the calculation doesn't show which way it moves a threshold.", "threshold_shift_of_all_cells_V": {"mean": -0.128, "standard_error": 0.069, "cells": 127, "mean_from_the_stack_with_no_layer": 0.135}, "r2SCAN": {"vacuum_step_hafnia_less_silica_eV": -1.407, "slab_gap_eV": 3.398, "highest_filled_state_shares": {"Si": 0.03, "O": 0.94, "Hf": 0.0, "Lu": 0.03, "Ti": 0.01}, "lowest_empty_state_shares": {"Si": 0.0, "O": 0.22, "Hf": 0.07, "Lu": 0.0, "Ti": 0.7}, "threshold_shift_V": -0.073, "largest_force_left_eV_per_angstrom": 0.111, "dopants": {"Lu": {"effective_coordination_number": 5.07, "oxygen_bond_angstrom": 2.214, "share_of_its_oxygens_on_Si": 0.56, "share_of_its_oxygens_on_Hf": 0.39}, "Ti": {"effective_coordination_number": 3.78, "oxygen_bond_angstrom": 1.833, "share_of_its_oxygens_on_Si": 0.13, "share_of_its_oxygens_on_Hf": 0.73}}, "Si_O_Si_bridges": 42, "oxygens_on_one_Si": 12, "O_O_bonds": 0}, "structure_from_the_learned_potentials": {"cell_angstrom": [10.5, 10.5, 29.0], "elements": "Si O Si O O O O O O Si O O Si O O O Si O O O Si O O O Si O O O O O Si O Si Si Si Si Si Si O O O O O Si Si O O O Si O O Si O Si Si O O Si O Si O O O O Si O O O O O Si O O Hf O O O O O O O O Hf Hf O Hf O O Hf O O O O O O O O O Hf Hf Hf Hf Hf Hf Hf O Hf O O O O O Hf Hf Hf Hf O O O Hf O O O Hf O O O Hf O O O O O Hf Hf O O O O Hf O Hf O O O O O O Lu O Ti O Lu O O O O O Ti O Lu Ti O O Ti Lu", "tags": "0010100110000100011111110000010100001110001101101101011001100100011011102112212211121121212121122212121112211112112122112222112222121221121212211111111111111111111111", "positions_angstrom": [[4.132, 8.754, 5.96], [2.688, 8.373, 5.258], [7.428, 8.969, 11.169], [7.721, 10.191, 6.321], [8.035, 8.912, 12.726], [3.812, 10.216, 6.568], [1.936, 1.716, 6.078], [4.867, 2.386, 14.738], [3.418, 8.869, 12.351], [5.612, 3.394, 6.672], [0.353, 2.418, 8.168], [10.269, 0.332, 6.674], [8.254, 7.881, 8.495], [9.172, 2.513, 10.377], [8.756, 3.938, 7.93], [3.432, 5.638, 8.378], [9.342, 2.672, 8.762], [3.177, 0.374, 10.792], [4.062, 2.839, 10.252], [6.573, 2.229, 10.47], [4.353, 8.067, 11.319], [5.857, 4.74, 10.594], [7.656, 0.643, 14.948], [1.353, 6.186, 9.855], [0.407, 1.832, 6.63], [3.043, 1.366, 8.348], [9.001, 9.326, 8.478], [4.945, 4.82, 6.248], [0.233, 7.231, 5.579], [1.469, 5.113, 12.289], [9.237, 6.753, 6.018], [3.549, 7.768, 9.932], [8.638, 3.799, 6.303], [2.546, 6.866, 9.003], [3.883, 5.871, 6.823], [1.753, 7.31, 6.105], [0.723, 6.265, 11.35], [5.497, 3.872, 14.679], [5.802, 8.795, 11.17], [9.83, 2.774, 5.802], [2.514, 5.866, 5.928], [5.71, 3.415, 8.276], [8.136, 1.644, 12.561], [2.685, 10.336, 12.255], [7.04, 8.724, 6.102], [3.404, 0.705, 13.445], [7.597, 8.531, 20.03], [8.46, 1.379, 8.284], [5.536, 3.307, 9.873], [8.326, 8.589, 15.683], [4.424, 7.41, 6.848], [8.857, 5.558, 12.807], [5.634, 8.903, 5.298], [5.799, 5.427, 12.048], [7.923, 1.543, 10.985], [9.16, 6.843, 7.641], [8.917, 5.226, 5.59], [2.879, 1.75, 9.954], [7.938, 7.793, 10.106], [3.354, 1.25, 6.779], [6.888, 8.104, 7.624], [1.562, 2.375, 10.612], [7.098, 3.296, 6.006], [4.581, 2.198, 6.268], [8.854, 0.055, 7.434], [7.698, 3.121, 18.112], [2.65, 1.762, 15.921], [1.863, 7.658, 7.725], [7.261, 5.879, 12.561], [4.667, 6.62, 12.077], [3.335, 1.944, 14.438], [8.114, 7.74, 5.355], [9.143, 1.502, 23.688], [8.481, 8.448, 17.643], [0.347, 9.905, 15.301], [6.334, 1.499, 23.738], [9.144, 5.004, 23.685], [7.495, 10.309, 18.035], [1.404, 3.25, 21.926], [3.899, 8.5, 23.689], [9.744, 4.677, 16.394], [4.799, 3.071, 18.046], [0.999, 10.291, 19.71], [10.438, 10.248, 23.314], [10.143, 4.387, 19.122], [3.574, 1.418, 18.314], [3.894, 1.506, 23.684], [4.973, 5.544, 19.17], [7.771, 1.501, 22.215], [7.531, 1.524, 20.08], [3.935, 6.749, 21.729], [10.483, 2.34, 14.4], [9.15, 8.502, 23.688], [2.818, 8.967, 15.988], [9.938, 2.031, 17.014], [3.891, 5.004, 23.689], [6.333, 5.0, 23.739], [3.929, 3.257, 21.729], [0.913, 2.928, 16.062], [5.188, 6.75, 23.315], [1.144, 3.326, 19.747], [2.523, 5.002, 22.213], [8.851, 1.27, 18.47], [3.412, 6.954, 19.646], [4.613, 8.562, 16.716], [6.654, 3.251, 21.925], [10.441, 6.751, 23.31], [9.986, 9.74, 18.431], [7.331, 4.876, 20.074], [2.377, 5.06, 20.001], [5.019, 8.214, 19.872], [9.18, 3.249, 21.731], [6.067, 9.994, 19.509], [8.451, 2.398, 14.328], [7.771, 5.001, 22.214], [6.234, 3.118, 19.57], [9.183, 10.249, 21.731], [1.084, 5.001, 23.736], [5.643, 8.936, 15.048], [6.602, 6.75, 19.508], [1.084, 1.5, 23.742], [6.34, 8.502, 23.74], [6.657, 10.25, 21.922], [5.183, 3.251, 23.312], [1.712, 4.875, 15.824], [2.154, 8.544, 20.062], [6.659, 6.752, 21.928], [5.191, 10.249, 23.313], [1.407, 10.251, 21.926], [3.934, 10.247, 21.732], [8.305, 6.446, 18.211], [9.184, 6.752, 21.728], [5.087, 1.302, 19.742], [2.526, 8.502, 22.215], [2.52, 1.501, 22.215], [9.171, 4.002, 13.083], [1.935, 0.044, 17.987], [1.41, 6.752, 21.92], [10.412, 1.573, 19.742], [10.434, 3.249, 23.315], [2.09, 3.124, 17.991], [7.776, 8.501, 22.216], [1.091, 8.499, 23.738], [4.676, 10.2, 17.867], [0.855, 7.735, 11.886], [5.119, 4.441, 13.16], [9.458, 6.468, 14.046], [1.109, 10.376, 12.54], [0.696, 3.06, 12.357], [4.555, 4.906, 15.538], [1.183, 9.27, 16.631], [2.467, 3.184, 13.775], [3.626, 4.764, 17.465], [2.394, 1.482, 20.062], [0.047, 7.59, 16.839], [1.444, 7.033, 14.511], [7.841, 10.456, 10.638], [7.063, 3.746, 14.94], [7.286, 9.454, 14.52], [6.381, 7.925, 17.725], [2.831, 5.405, 13.963], [8.833, 4.668, 17.988], [9.641, 5.831, 11.39], [3.488, 6.994, 17.64], [0.207, 6.262, 15.55], [0.031, 8.782, 13.426]]}, "structure_after_r2SCAN": {"cell_angstrom": [10.5, 10.5, 29.0], "elements": "Si O Si O O O O O O Si O O Si O O O Si O O O Si O O O Si O O O O O Si O Si Si Si Si Si Si O O O O O Si Si O O O Si O O Si O Si Si O O Si O Si O O O O Si O O O O O Si O O Hf O O O O O O O O Hf Hf O Hf O O Hf O O O O O O O O O Hf Hf Hf Hf Hf Hf Hf O Hf O O O O O Hf Hf Hf Hf O O O Hf O O O Hf O O O Hf O O O O O Hf Hf O O O O Hf O Hf O O O O O O Lu O Ti O Lu O O O O O Ti O Lu Ti O O Ti Lu", "tags": "0010100110000100011111110000010100001110001101101101011001100100011011102112212211121121212121122212121112211112112122112222112222121221121212211111111111111111111111", "positions_angstrom": [[4.132, 8.754, 5.96], [2.688, 8.373, 5.258], [7.329, 9.007, 11.078], [7.721, 10.191, 6.321], [7.996, 8.964, 12.59], [3.812, 10.216, 6.568], [1.936, 1.716, 6.078], [4.79, 2.337, 14.59], [3.284, 8.811, 12.304], [5.612, 3.394, 6.672], [0.353, 2.418, 8.168], [10.269, 0.332, 6.674], [8.254, 7.881, 8.495], [9.199, 2.484, 10.386], [8.756, 3.938, 7.93], [3.432, 5.638, 8.378], [9.342, 2.672, 8.762], [3.168, 0.314, 10.71], [4.081, 2.796, 10.267], [6.616, 2.386, 10.544], [4.279, 8.044, 11.322], [5.743, 4.84, 10.47], [7.437, 0.667, 14.894], [1.327, 6.134, 9.769], [0.407, 1.832, 6.63], [3.043, 1.366, 8.348], [9.001, 9.326, 8.478], [4.945, 4.82, 6.248], [0.233, 7.231, 5.579], [1.332, 5.058, 12.164], [9.237, 6.753, 6.018], [3.53, 7.767, 9.914], [8.638, 3.799, 6.303], [2.546, 6.866, 9.003], [3.883, 5.871, 6.823], [1.753, 7.31, 6.105], [0.605, 6.197, 11.213], [5.424, 3.821, 14.548], [5.72, 8.773, 11.167], [9.83, 2.774, 5.802], [2.514, 5.866, 5.928], [5.71, 3.415, 8.276], [8.187, 1.528, 12.567], [2.593, 10.289, 12.142], [7.04, 8.724, 6.102], [3.33, 0.642, 13.313], [7.356, 8.323, 19.598], [8.46, 1.379, 8.284], [5.516, 3.344, 9.862], [8.178, 8.539, 15.414], [4.424, 7.41, 6.848], [8.745, 5.51, 12.638], [5.634, 8.903, 5.298], [5.724, 5.433, 11.958], [7.897, 1.555, 11.007], [9.16, 6.843, 7.641], [8.917, 5.226, 5.59], [2.898, 1.722, 9.932], [7.887, 7.809, 10.087], [3.354, 1.25, 6.779], [6.888, 8.104, 7.624], [1.569, 2.346, 10.532], [7.098, 3.296, 6.006], [4.581, 2.198, 6.268], [8.854, 0.055, 7.434], [7.399, 2.948, 17.705], [2.549, 1.672, 15.719], [1.863, 7.658, 7.725], [7.176, 5.934, 12.429], [4.555, 6.589, 12.087], [3.262, 1.908, 14.258], [8.114, 7.74, 5.355], [8.88, 1.318, 23.254], [8.267, 8.259, 17.351], [0.171, 9.764, 15.04], [6.071, 1.316, 23.304], [8.881, 4.82, 23.252], [7.2, 10.11, 17.645], [1.141, 3.067, 21.493], [3.636, 8.317, 23.255], [9.592, 4.494, 15.911], [4.498, 2.921, 17.705], [0.705, 10.131, 19.299], [10.175, 10.065, 22.881], [9.84, 4.224, 18.637], [3.307, 1.237, 17.913], [3.631, 1.323, 23.25], [4.676, 5.422, 18.753], [7.509, 1.318, 21.782], [7.276, 1.33, 19.644], [3.672, 6.566, 21.296], [10.458, 2.207, 14.092], [8.887, 8.319, 23.255], [2.754, 8.971, 15.486], [9.505, 1.976, 16.441], [3.628, 4.821, 23.256], [6.07, 4.816, 23.306], [3.666, 3.074, 21.296], [0.752, 2.842, 15.773], [4.925, 6.567, 22.881], [0.798, 3.171, 19.368], [2.26, 4.818, 21.78], [8.542, 1.096, 17.997], [3.132, 6.835, 19.227], [4.444, 8.415, 16.329], [6.391, 3.068, 21.492], [10.178, 6.567, 22.877], [9.654, 9.614, 18.119], [7.02, 4.692, 19.682], [2.089, 4.899, 19.566], [4.761, 8.055, 19.464], [8.917, 3.066, 21.298], [5.806, 9.843, 19.129], [8.421, 2.367, 14.382], [7.508, 4.818, 21.781], [5.961, 2.941, 19.168], [8.92, 10.066, 21.297], [0.822, 4.818, 23.303], [5.519, 8.855, 14.713], [6.325, 6.554, 19.08], [0.821, 1.316, 23.308], [6.078, 8.319, 23.307], [6.395, 10.066, 21.489], [4.921, 3.068, 22.879], [1.577, 4.752, 15.593], [1.862, 8.387, 19.646], [6.396, 6.569, 21.495], [4.928, 10.066, 22.88], [1.144, 10.068, 21.493], [3.671, 10.064, 21.298], [8.026, 6.195, 17.754], [8.921, 6.569, 21.295], [4.819, 1.134, 19.358], [2.264, 8.319, 21.781], [2.257, 1.318, 21.782], [8.987, 3.971, 13.013], [1.676, -0.185, 17.584], [1.147, 6.569, 21.487], [10.12, 1.442, 19.222], [10.171, 3.066, 22.881], [1.772, 2.939, 17.661], [7.513, 8.318, 21.782], [0.828, 8.316, 23.304], [4.431, 10.027, 17.5], [0.688, 7.678, 11.727], [5.13, 4.34, 13.0], [9.388, 6.483, 13.797], [1.009, 10.354, 12.329], [0.498, 3.001, 12.147], [4.432, 4.867, 15.332], [1.135, 9.005, 16.215], [2.406, 3.135, 13.594], [3.32, 4.621, 17.167], [2.092, 1.296, 19.651], [-0.126, 7.435, 16.602], [1.399, 6.955, 14.381], [7.674, 10.504, 10.537], [6.97, 3.73, 14.916], [7.146, 9.496, 14.334], [6.152, 7.716, 17.318], [2.76, 5.329, 13.746], [8.562, 4.455, 17.449], [9.539, 5.692, 11.204], [3.175, 6.916, 17.231], [0.093, 6.167, 15.28], [-0.219, 8.827, 13.134]]}, "run_times": ["melt and quench of 2 cells with the learned potential PET-MAD, 64 runs (166 atoms): 2,174 to 5,168 s each on 4 vCPUs (AMD EPYC, Intel Xeon).", "r²SCAN relaxation, 128 runs (166 atoms): 127 to 1,199 s each on 16 vCPUs (AMD EPYC, Intel Xeon).", "HSE06 single point, 3 runs (166 atoms): 508 to 997 s each on 16 vCPUs (AMD EPYC, Intel Xeon)."]}